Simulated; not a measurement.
{"formula": "HfTiRuRh", "space_group": "P4mm", "property": "relaxed structure and formation energy", "method": {"name": "r²SCAN", "program": "dft", "known_error": "On alloys and other crystals with few anions or none in our tests, it missed measured formation enthalpies by 0.05 eV per atom and volumes by 1.5% on average. Its competing phases and elements may have used any of our builds. Put on one zero, their energies agreed within 0.13 meV per atom in nine of ten, but about one magnetic run in fifty ended in another state."}, "notes": ["A learned potential took the relaxation's first steps, and DFT finished it. No distortion of lower symmetry was looked for, except any that an order of spins or orbitals brings, so the crystal may be unstable against one.", "The values with spin–orbit coupling rest on a further run, with no atom moved. All the others leave it out.", "The hull is built from a list of measured and predicted phases of these elements, in the same method. Most of those were relaxed by a learned potential and then loosely by DFT, which in a few left the potential's cell as it was.", "In our tests the cohesive energies of 22 transition metals missed by 0.4 eV per atom on average, and a compound carries its elements' errors in proportion.", "The states at the Fermi level are averaged over about 0.1 eV.", "Our list of phases has no other structure of this formula, so none was compared."], "structure": {"cell": {"a": 3.181, "c": 6.245}, "sites": [["Hf", "1a", 0, 0, 0], ["Ti", "1a", 0, 0, 0.4973], ["Ru", "1b", 0.5, 0.5, 0.2607], ["Rh", "1b", 0.5, 0.5, 0.7391]], "relaxed_in": "r²SCAN", "before_relaxation": {"source": "a calculated one from the Alexandria database", "space_group": "P4mm", "cell": {"a": 3.194, "c": 6.289}, "sites": [["Hf", "1a", 0, 0, 0], ["Ti", "1a", 0, 0, 0.4958], ["Ru", "1b", 0.5, 0.5, 0.2596], ["Rh", "1b", 0.5, 0.5, 0.7391]]}}, "values": {"formation_energy_eV_per_atom": -0.816, "energy_above_hull_meV_per_atom": 76, "cohesive_energy_eV_per_atom": 6.51, "band_gap_eV": 0.0, "states_at_fermi_level_per_eV_per_atom": 0.67, "unenhanced_sommerfeld_coefficient_mJ_per_K2_per_mol_of_atoms": 1.58, "density_g_per_cm3": 11.3, "volume_Å3_per_atom": 15.8, "magnetic_order": "none", "formation_energy_with_spin_orbit_eV_per_atom": -0.82, "band_gap_with_spin_orbit_eV": 0.0, "states_at_fermi_level_with_spin_orbit_per_eV_per_atom": 0.67, "dimensions_of_bonding": 3, "is_polar": true, "nearest_neighbours_Å": {"Ti–Ru": 2.69, "Ti–Rh": 2.71, "Hf–Ru": 2.78}, "neighbours": {"Hf": "4 Ru at 2.78 Å, 4 Rh at 2.78 Å, 2 Ti at 3.11 and 3.14 Å and 4 Hf at 3.18 Å", "Ti": "4 Ru at 2.69 Å, 4 Rh at 2.71 Å, 2 Hf at 3.11 and 3.14 Å and 4 Ti at 3.18 Å", "Ru": "4 Ti at 2.69 Å, 4 Hf at 2.78 Å, 2 Rh at 2.99 and 3.26 Å and 4 Ru at 3.18 Å", "Rh": "4 Ti at 2.71 Å, 4 Hf at 2.78 Å, 2 Ru at 2.99 and 3.26 Å and 4 Rh at 3.18 Å"}, "lowest_mixture_of_other_formulas": [{"formula": "HfRh", "space_group": "Cmcm", "share_of_atoms": 0.5, "formation_energy_eV_per_atom": -0.946, "structure_is_by_analogy": true}, {"formula": "TiRu", "space_group": "Pm-3m", "share_of_atoms": 0.5, "formation_energy_eV_per_atom": -0.839, "structure_is_from": "the Materials Project"}], "energy_above_that_mixture_meV_per_atom": 76}, "notes_on_the_results": {"notes": ["The formation energy is relative to hcp Hf, ω-Ti (lower in r²SCAN than its usual form), hcp Ru and fcc Rh.", "No lower state came from starting with parallel or opposed spins."]}, "run_times": {"relaxation_and_ground_state": ["The learned potential PET-MAD, first guess at the structure, which DFT may not use (4 atoms): 14 s on 4 vCPUs (AMD EPYC).", "r²SCAN single point, 10 runs: from 7 s (4 atoms, 486 k-points, light settings) to 30 s (8 atoms, 256 k-points, spin-polarised, light settings) on 4 vCPUs (AMD EPYC), summing to 2.6 min.", "r²SCAN relaxation (4 atoms, 576 k-points, 5 steps): 15 s on 4 vCPUs (AMD EPYC).", "r²SCAN relaxation (4 atoms, 3,388 k-points, 5 steps): 19 s on 16 vCPUs (AMD EPYC).", "r²SCAN single point with band energies (4 atoms, 720 k-points, bands at 306 k-points): 21 s on 4 vCPUs (AMD EPYC).", "r²SCAN single point with density of states (4 atoms, 2,250 k-points): 27 s on 4 vCPUs (AMD EPYC).", "r²SCAN+SOC single point with density of states (4 atoms, 2,250 k-points): 22 s on 16 vCPUs (AMD EPYC).", "Together these used 26 vCPU-minutes."]}}